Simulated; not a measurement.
{"series": "Ru(Me-amd)(CO)* (Me-amd is N,N'-dimethylacetamidinate, C4H9N2), on the clean faces of conductors", "what_changes": "the face", "about": "These values are gathered from the members' own records, and the series may have further members that aren't given here. A pair of members is compared in the methods that have both. The methods disagree on it if two put it in opposite orders, each by more than any stated margin, and it's otherwise too close to tell if one is within that margin. Signs are counted likewise. A percentage is null where the mean size is within the margin. Agreement between methods doesn't show that they're right.", "quantities": [{"quantity": "the energy of Ru(solid) + 5 CH4(g) + 2 NH3(g) + H2O(g) → Ru(Me-amd)(CO)* + 9.5 H2(g), in eV", "methods_and_checks": ["Plane-wave PAW DFT. rev-vdW-DF2 made the structures and vibrations, from starts that learned potentials proposed, and r²SCAN+rVV10, optB88-vdW and RPBE are single points on those structures. optB88-vdW is close kin to rev-vdW-DF2, so their agreement shows little, and RPBE has no dispersion, so it binds large fragments too weakly. A star marks what is adsorbed. Each fragment is alone in its cell on a clean face, where a film that grows is crowded and rough. Energies are electronic, with no zero-point energy unless they say so. Against 9 binding energies of H, O and small molecules on Ru, Rh and Ir, derived from measurements, the mean absolute error was 0.33 eV (29% of the mean size) in rev-vdW-DF2, 0.49 (43%) in r²SCAN+rVV10, 0.33 (29%) in optB88-vdW and 0.29 (25%) in RPBE. In rev-vdW-DF2, all of them were too strong. RPBE's error is mostly that of NH₃ and two alkanes, which it binds too weakly or not at all. In rev-vdW-DF2, 7 differences between them of over 0.2 eV (0.61 on average) were 25% off, and 100% had the right sign. So rev-vdW-DF2 missed our pass mark (0.2 eV and 25%, with differences under 50% off and 85% right in sign). Trends between faces are barely tested. No measured case had a halogen, a precursor or a large ligand, or was on Mo or a compound. In all 26 whole reactions that were checked against tabulated enthalpies (of metal halides, carbonyls and RuO₄), all four methods put the way from the gaseous precursor to the film too far uphill, by a mean 1.6 to 1.9 eV a molecule (47% to 57% of the mean size). Their spread doesn't show this error, and how it's shared among the steps is unknown."], "members": [{"member": "CsCl-type RuSi(110)", "rev-vdW-DF2": 5.04, "r²SCAN+rVV10": 5.63, "optB88-vdW": 4.8, "RPBE": 7.48}, {"member": "Ru(0001)", "rev-vdW-DF2": 4.54, "r²SCAN+rVV10": 5.08, "optB88-vdW": 4.29, "RPBE": 7.18}, {"member": "Ru(10-11)", "rev-vdW-DF2": 3.68, "r²SCAN+rVV10": 4.11, "optB88-vdW": 3.63, "RPBE": 6.91}, {"member": "Ru(10-15)", "rev-vdW-DF2": 3.26, "r²SCAN+rVV10": 3.72, "optB88-vdW": 3.06, "RPBE": 5.76}, {"member": "RuAl(100)", "rev-vdW-DF2": 4.04, "r²SCAN+rVV10": 4.95, "optB88-vdW": 3.67, "RPBE": 6.18}, {"member": "RuAl(110)", "rev-vdW-DF2": 4.79, "r²SCAN+rVV10": 5.36, "optB88-vdW": 4.63, "RPBE": 7.41}], "agreement": {"margin": 0.05, "all methods but RPBE": {"on_each_member's_sign": {"agree": 6, "disagree": 0}, "on_each_pair's_order": {"agree": 14, "disagree": 0, "too_close_to_tell": 1}}, "all methods": {"on_each_member's_sign": {"agree": 6, "disagree": 0}, "on_each_pair's_order": {"agree": 14, "disagree": 1}}, "r²SCAN+rVV10 against rev-vdW-DF2": {"on_each_member's_sign": {"agree": 6, "disagree": 0}, "on_each_pair's_order": {"agree": 15, "disagree": 0}, "mean_difference": 0.583, "mean_absolute_difference_as_percent_of_the_mean_size": 13.8, "mean_absolute_difference_in_changes_between_members_as_percent_of_their_mean_size": 22.2}, "optB88-vdW against rev-vdW-DF2": {"on_each_member's_sign": {"agree": 6, "disagree": 0}, "on_each_pair's_order": {"agree": 14, "disagree": 0, "too_close_to_tell": 1}, "mean_difference": -0.212, "mean_absolute_difference_as_percent_of_the_mean_size": 5.0, "mean_absolute_difference_in_changes_between_members_as_percent_of_their_mean_size": 15.0}, "RPBE against rev-vdW-DF2": {"on_each_member's_sign": {"agree": 6, "disagree": 0}, "on_each_pair's_order": {"agree": 14, "disagree": 1}, "mean_difference": 2.6, "mean_absolute_difference_as_percent_of_the_mean_size": 61.4, "mean_absolute_difference_in_changes_between_members_as_percent_of_their_mean_size": 48.5}}}]}